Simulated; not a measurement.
{"formula": "MgAu2Zn3", "space_group": "Immm", "property": "optical response and colour of a metal", "method": {"name": "r²SCAN", "program": "dft", "known_error": "In our tests on 21 metals, its reflectance near 633 nm missed the measured one by 4 percentage points in the median, but by 19 to 28 in copper, TiN and AuAl₂, and in an earlier test by 38 in VN."}, "notes": ["The spectrum is that of independent particles, without local fields or spin–orbit coupling. The free electrons' damping isn't calculated, but taken as 0.1 eV. The transitions between bands are smeared by 0.1 eV, and their lifetimes, which would smooth peaks and dips, are left out.", "A reflectance is a flat surface's at normal incidence, and the colour is that of its mirror reflection in daylight. They and ε are means over polarisations. The film is free-standing and has that mean ε, and the sunlight is AM1.5G. The sphere is far smaller than the wavelength, and a value for a range is a mean over photon energy.", "r²SCAN puts the filled d bands of Au too high, so any transitions from them begin too low, in a true metal by some tenths of an eV.", "The lowest plasmon is taken as the first energy at which ε₁ rises through zero with an ε₂ under 2, or under 5 if that zero is sharp. The strongest peak of energy loss can lie far higher. Over 8 eV ε₁ often grazes zero, so the plasmon can be many eV wide, and another zero could have counted. Its energy hasn't been tested against measurement."], "caution": "The crystal's structure or ground state is in some doubt; see the notes after the results.", "values": {"unscreened_plasma_energy_of_free_electrons_eV": 6.5, "least_unscreened_plasma_energy_over_polarisations_eV": 6.01, "polarisation_of_plasmon_and_onset": "along c", "lowest_plasmon_eV": 10.33, "interband_onset_eV": null, "reflectance_percent": {"450 nm": 70, "550 nm": 75, "633 nm": 71, "650 nm": 71}, "permittivity_at_633_nm": {"ε1": -13, "ε2": 21}, "interband_ε2": {"0.5 eV": 107, "0.75 eV": 57, "1 eV": 40, "1.25 eV": 27, "1.5 eV": 20, "2 eV": 21, "3 eV": 10, "5 eV": 2.9}, "plasmonic_quality_−ε1/ε2_at_633_nm": 0.6, "colour_CIELAB": {"L*": 89, "a*": -2, "b*": 3, "C*": 3}, "sunlight_absorbed_by_an_opaque_piece_percent": 22, "daylight_through_a_10_nm_film_percent": 19, "width_of_hyperbolic_range_eV": 0.0, "absorption_of_a_small_sphere_in_water_um2_per_um3": {"400 to 700 nm": 13, "700 to 1350 nm": 2.9}, "mean_interband_ε2_from_800_to_2500_nm": 44}, "structure": {"cell": {"a": 3.354, "b": 9.356, "c": 12.911}, "sites": [["Mg", "4i", 0, 0, 0.3589], ["Au", "4g", 0, 0.3524, 0], ["Au", "4j", 0.5, 0, 0.1857], ["Zn", "4h", 0, 0.3642, 0.5], ["Zn", "8l", 0, 0.2191, 0.1749]], "relaxed_in": "r²SCAN", "starting_structure": "a calculated one from the Alexandria database"}, "ground_state": {"method": "r²SCAN", "program": "dft", "energy_above_hull_meV_per_atom": 45, "magnetic_order": "none"}, "notes_on_the_results": {"notes": ["The free electrons' plasma energy is 6.50 eV (6.0 along a, 6.6 along b and 6.9 along c). The plasmon is given for light polarised along c, where the crystal conducts best. With the transitions between bands, the lowest plasmon lies at 10.33 eV, where that polarisation's ε₁ rises through zero and ε₂, with the free electrons' part, is 1.7.", "For light polarised along c, the ε₂ of the transitions between bands is already over 1 at 0.3 eV, the lowest energy that is looked at, so no onset is given. A clear window, in which it stays under 1 just above the plasmon, is looked for only where the plasmon lies under 5 eV.", "At 633 nm, by axis, ε is −17 + 22i along a, −0.64 + 30i along b and −20 + 12i along c. Depending on the polarisation, it reflects 73% along a, 60% along b and 81% along c, a contrast of 21 points.", "Between 0.5 and 5 eV, a small sphere of it in water absorbs with its most prominent peak at 4.96 eV, where its cross-section for each volume is 168 μm² per μm³ and ε is −3.5 + 3.0i for the polarisation that absorbs most. The sphere's plasmon needs ε₁ near −3.5 and a small ε₂.", "The remaining notes are on the crystal's structure and ground state.", "The crystal's relaxation moved far from the starting structure."]}, "run_times": {"this_property": ["r²SCAN single point with independent-particle optics (12 atoms, 320 k-points, 160-point k-mesh for the optics, 148 bands, k·p interpolation between the k-points): 3.5 min on 4 vCPUs (Intel Xeon)."]}}